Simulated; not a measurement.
{"material": "amorphous Al₃₈Ca₃₄Si₂₈ oxide", "family": "silicate glasses and oxynitrides", "design": {"base": "Al", "second": "Si", "second_percent": 28, "third": "Ca", "third_percent": 34, "fourth": null, "fourth_percent": 0, "nitrogen": 0}, "nominal_atomic_percent": {"Al": 15.38, "Ca": 13.77, "O": 59.51, "Si": 11.34}, "method": "One cell of this glass, which learned potentials quenched from the melt and DFT then relaxed. One cell's values scatter about the glass's. Springs kept the hot anions from pairing. So fast a quench leaves more disorder than a real glass has, and the composition may really crystallise or unmix. VASP then calculated the cells in r²SCAN+rVV10 at one k-point, without spin. A cell counts as relaxed if no force is over 0.15 eV/Å. A learned potential proposes how the ions follow a strain or a field, and directions in which it slides are pinned. That can leave one cell's modulus a fifth too high. The moduli are Voigt's averages, an upper bound. Neighbours are counted within 1.32 times the cation's usual distance to its three nearest anions, and their means are over the cations. The mean bond length averages each kind of bond's median. The formation energy is from the elements' crystals and molecules, whose runs had their own cutoff and k-meshes, with no correction. The electrons' responses are plain r²SCAN's. The spectrum is of independent electrons on a finer mesh, with the empty bands raised by HSE06's shift. Tauc's line is fitted where α is 30,000 to 200,000 per cm, and no gap is given where it ends well below the cells' lowest transitions. The index is at 633 nm, from ε∞ in a finite field, with that spectrum's dispersion.", "check_against_measurements": {"summary": "Against measurements on dense films and bulk glasses of oxides and oxynitrides, this method's mean error, and its root-mean-square error in a change, were: density 1% low and 5% (45 cases); Young's modulus 18% low and 21% (29 cases); index 1% high and 3% (34 cases); dielectric constant κ 3% low and 37% (76 cases); Tauc gap 13% low and 23% (31 cases, and 1 with no value). Over amorphous materials of all sorts, they were 1% high and 2% for 50 bond lengths, and 1% high and 13% for 53 coordination numbers. No formation energy or thermal conductivity was compared.", "properties": {"density": {"bar": "met", "least_change_taken_as_resolved": "12%"}, "Young's modulus": {"bar": "missed, with an error in a change of 21% (23% among films), against a bar of 11% and 64% for predicting no change", "least_change_taken_as_resolved": "26%"}, "refractive index": {"bar": "missed, with an error in a change of 4.1% among films, against a bar of 3.5% and 19% for predicting no change", "least_change_taken_as_resolved": "7%"}, "dielectric constant κ": {"bar": "missed, with an error in a change of 37% (45% among films), against a bar of 15% and 90% for predicting no change", "least_change_taken_as_resolved": "45%"}, "Tauc gap": {"bar": "missed, with an error in a change of 23%, against a bar of 9% and 39% for predicting no change", "least_change_taken_as_resolved": "26%"}, "mean bond length": {"bar": "missed, with an error in a change of 2.7% among films, against a bar of 2% and 22% for predicting no change", "least_change_taken_as_resolved": "4%"}, "mean coordination number": {"bar": "missed, with an error in a change of 13% (15% among films), against a bar of 10% and 69% for predicting no change", "least_change_taken_as_resolved": "17%"}}}, "atoms_in_the_cell": {"Al": 14, "Ca": 14, "O": 57, "Si": 11}, "density_g_per_cm3": 2.799, "youngs_modulus_gpa": 82.357, "mean_coordination": 4.821, "mean_bond_length_angstrom": 2.011, "formation_energy_ev_per_atom": -3.259, "static_dielectric_constant": 7.678, "refractive_index": 1.629, "tauc_gap_ev": 6.396, "bulk_modulus_gpa": 74.307, "shear_modulus_gpa": 31.308, "electronic_dielectric_constant": 2.613, "hse06_gap_between_levels_at_gamma_ev": 5.463, "failures": [], "structure_from_the_learned_potential": {"cubic_cell_side_angstrom": 10.894, "positions_angstrom": {"Al": [[3.763, 9.087, 2.93], [3.392, 9.471, 5.906], [6.271, 7.005, 9.698], [5.199, 0.803, 9.662], [0.146, 5.523, 4.855], [9.662, 3.321, 0.186], [9.826, 7.736, 7.055], [4.953, 8.923, 8.61], [10.351, 0.676, 3.997], [6.642, 5.422, 4.34], [2.605, 1.37, 3.162], [4.084, 3.255, 0.811], [7.696, 9.74, 8.001], [6.623, 7.821, 1.93]], "Ca": [[6.796, 8.367, 5.26], [0.277, 10.693, 9.201], [8.044, 2.4, 6.22], [0.195, 8.42, 3.729], [2.145, 2.036, 6.081], [9.029, 8.005, 10.821], [4.308, 6.259, 0.76], [2.293, 7.549, 8.906], [4.661, 3.816, 8.708], [1.116, 5.296, 1.92], [3.247, 6.464, 5.26], [5.765, 0.858, 3.548], [2.994, 10.768, 0.457], [6.788, 2.589, 0.832]], "O": [[8.788, 3.362, 1.726], [8.76, 4.704, 7.445], [10.246, 4.645, 3.512], [6.89, 0.972, 10.039], [1.003, 0.462, 7.162], [4.905, 4.912, 4.327], [4.393, 10.17, 9.692], [3.379, 4.568, 2.178], [7.912, 8.995, 1.601], [3.889, 0.257, 6.012], [3.735, 8.575, 7.352], [2.112, 6.16, 7.194], [8.25, 0.685, 7.838], [6.829, 6.866, 3.393], [0.336, 4.639, 8.481], [4.957, 1.528, 8.077], [1.43, 6.345, 3.956], [5.975, 10.102, 7.282], [2.766, 3.655, 10.518], [7.381, 0.775, 1.977], [4.543, 7.356, 9.576], [2.158, 8.823, 2.148], [1.713, 9.346, 5.424], [5.296, 4.286, 0.035], [6.61, 5.721, 8.631], [8.896, 10.093, 9.614], [8.388, 8.68, 6.836], [4.921, 8.302, 1.899], [9.731, 6.85, 8.632], [4.569, 1.671, 0.099], [3.346, 2.676, 4.163], [5.196, 2.887, 2.434], [6.888, 6.082, 5.979], [10.199, 6.895, 5.568], [9.39, 2.157, 4.162], [6.246, 1.308, 5.653], [10.804, 7.644, 1.447], [9.334, 1.863, 10.133], [6.734, 8.562, 9.002], [0.78, 4.256, 5.915], [6.855, 6.91, 0.427], [1.14, 1.096, 3.994], [1.477, 1.238, 10.258], [0.176, 8.942, 7.498], [7.698, 4.05, 4.091], [10.255, 10.347, 5.287], [1.336, 9.132, 10.515], [6.395, 3.707, 7.056], [7.222, 9.966, 3.866], [2.127, 6.758, 0.377], [9.71, 10.511, 2.748], [3.695, 10.877, 2.873], [9.215, 4.719, 10.137], [2.464, 2.065, 1.567], [2.694, 3.617, 7.555], [4.142, 8.557, 4.585], [0.406, 3.408, 0.682]], "Si": [[1.698, 2.583, 0.167], [0.553, 10.061, 6.342], [1.363, 8.097, 0.881], [1.512, 4.67, 7.329], [7.132, 5.093, 7.264], [8.367, 0.766, 9.473], [4.22, 3.804, 3.36], [9.052, 3.549, 3.335], [5.307, 0.654, 6.748], [9.724, 5.213, 8.694], [8.083, 10.337, 2.534]]}}, "structure_relaxed_by_dft": {"cubic_cell_side_angstrom": 10.862, "positions_angstrom": {"Al": [[3.755, 9.069, 2.915], [3.389, 9.45, 5.879], [6.255, 6.971, 9.674], [5.164, 0.787, 9.635], [0.159, 5.5, 4.841], [9.626, 3.318, 0.195], [9.796, 7.709, 7.026], [4.935, 8.884, 8.577], [10.319, 0.671, 3.98], [6.622, 5.425, 4.33], [2.602, 1.373, 3.155], [4.071, 3.246, 0.813], [7.672, 9.703, 7.982], [6.599, 7.805, 1.918]], "Ca": [[6.748, 8.362, 5.254], [0.27, 10.665, 9.175], [8.036, 2.391, 6.207], [0.184, 8.384, 3.716], [2.164, 2.031, 6.073], [9.004, 7.964, 10.787], [4.294, 6.236, 0.747], [2.275, 7.543, 8.883], [4.645, 3.811, 8.69], [1.121, 5.284, 1.922], [3.241, 6.478, 5.278], [5.761, 0.872, 3.54], [2.974, 10.729, 0.463], [6.765, 2.585, 0.805]], "O": [[8.75, 3.359, 1.726], [8.739, 4.668, 7.407], [10.224, 4.632, 3.503], [6.854, 0.942, 10.002], [1.021, 0.459, 7.14], [4.889, 4.925, 4.322], [4.348, 10.127, 9.652], [3.373, 4.56, 2.166], [7.877, 8.979, 1.565], [3.881, 0.264, 5.984], [3.726, 8.533, 7.313], [2.08, 6.145, 7.186], [8.231, 0.677, 7.814], [6.814, 6.866, 3.383], [0.332, 4.577, 8.471], [4.932, 1.531, 8.058], [1.45, 6.321, 3.952], [5.951, 10.075, 7.272], [2.761, 3.654, 10.476], [7.363, 0.784, 1.96], [4.525, 7.31, 9.53], [2.145, 8.808, 2.149], [1.714, 9.306, 5.397], [5.285, 4.274, 0.028], [6.615, 5.701, 8.607], [8.87, 10.047, 9.589], [8.354, 8.642, 6.815], [4.897, 8.285, 1.87], [9.717, 6.815, 8.594], [4.552, 1.658, 0.108], [3.341, 2.677, 4.157], [5.196, 2.896, 2.432], [6.869, 6.08, 5.964], [10.176, 6.871, 5.544], [9.355, 2.146, 4.147], [6.244, 1.305, 5.638], [10.763, 7.604, 1.458], [9.295, 1.857, 10.122], [6.707, 8.532, 8.985], [0.779, 4.225, 5.9], [6.832, 6.872, 0.434], [1.14, 1.09, 3.984], [1.47, 1.232, 10.232], [0.179, 8.912, 7.476], [7.672, 4.05, 4.093], [10.221, 10.315, 5.272], [1.312, 9.112, 10.489], [6.362, 3.693, 7.024], [7.205, 9.935, 3.845], [2.121, 6.742, 0.375], [9.691, 10.478, 2.721], [3.691, 10.856, 2.861], [9.168, 4.704, 10.108], [2.468, 2.079, 1.565], [2.704, 3.606, 7.537], [4.155, 8.543, 4.564], [0.403, 3.411, 0.687]], "Si": [[1.69, 2.585, 0.163], [0.558, 10.027, 6.319], [1.349, 8.076, 0.886], [1.506, 4.644, 7.318], [7.113, 5.074, 7.234], [8.338, 0.753, 9.454], [4.212, 3.809, 3.358], [9.021, 3.543, 3.33], [5.296, 0.66, 6.731], [9.695, 5.179, 8.664], [8.064, 10.308, 2.508]]}}, "run_times": ["melt and quench on the learned potential PET-MAD-S 1.6 (with VASP's single points, to correct its pressure), 6 runs (96 to 104 atoms): 3,024 to 3,681 s each on 4 vCPUs (Intel Xeon).", "r²SCAN+rVV10 relaxation in VASP, 6 runs (96 to 104 atoms): 297 to 1,062 s each on 16 vCPUs (AMD EPYC, Intel Xeon).", "r²SCAN response to a field in VASP, 4 runs (96 to 104 atoms): 676 to 2,021 s each on 16 vCPUs (AMD EPYC, Intel Xeon).", "r²SCAN+rVV10 force constants in VASP, 4 runs (96 to 104 atoms): 304 to 639 s each on 16 vCPUs (AMD EPYC, Intel Xeon).", "r²SCAN+rVV10 elastic constants in VASP, 6 runs (96 to 104 atoms): 616 to 1,332 s each on 16 vCPUs (AMD EPYC, Intel Xeon).", "HSE06 levels in VASP, 4 runs (96 to 104 atoms): 137 to 198 s each on 16 vCPUs (AMD EPYC, Intel Xeon).", "r²SCAN optical spectrum in VASP, 4 runs (96 to 104 atoms): 603 to 1,067 s each on 16 vCPUs (AMD EPYC)."]}